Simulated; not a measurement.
{"formula": "K2Li14Pb3O14", "space_group": "Immm", "property": "refractive index and optical absorption", "method": {"name": "r²SCAN by independent particles, moved to HSE06's gap, without excitons, local fields, phonons or spin–orbit coupling", "program": "dft", "known_error": "In our tests on 54 crystals with direct gaps over 1.2 eV, it missed the refractive index measured below the gap by 3% on average, while Abbe numbers were about a quarter too high, and absorption near the edge was often only half the measured."}, "notes": ["If p, d or f levels of Pb form a band edge, spin–orbit coupling mixes them, which can brighten a weak or forbidden transition, though not one that parity forbids, and can shrink the spread between polarisations.", "The onsets share the error of HSE06's gap. In our tests on 150 semiconductors to which it gave 1 to 4 eV, HSE06 missed the measured gap by 0.3 eV on average, and was up to about 1 eV too narrow in ionic ones.", "The remaining notes are on the crystal's structure and ground state.", "The gap in r²SCAN is typically 20 to 30% too narrow, by our tests."], "structure": {"cell": {"a": 7.247, "b": 7.946, "c": 12.783}, "sites": [["K", "4e", 0.2548, 0, 0], ["Li", "4g", 0, 0.3422, 0], ["Li", "8l", 0, 0.3553, 0.2699], ["Li", "16o", 0.2271, 0.3432, 0.1341], ["Pb", "2c", 0.5, 0.5, 0], ["Pb", "4i", 0, 0, 0.2277], ["O", "4f", 0.2044, 0.5, 0], ["O", "8l", 0, 0.1873, 0.3728], ["O", "8l", 0, 0.2162, 0.127], ["O", "8m", 0.292, 0, 0.2494]], "relaxed_in": "r²SCAN", "starting_structure": "a calculated one from the Materials Project"}, "values": {"refractive_index_at_long_wavelengths": 1.84, "electronic_permittivity": 3.37, "refractive_index_at_589_nm": 1.89, "refractive_index_at_589_nm_by_polarisation": {"along a": 1.91, "along b": 1.87, "along c": 1.87}, "birefringence_at_long_wavelengths": 0.033, "birefringence_at_589_nm": 0.038, "abbe_number": 21, "onset_of_direct_absorption_at_1_per_μm_eV": 3.71, "onset_above_band_gap_eV": 0.28, "onset_of_direct_absorption_at_10_per_μm_eV": 4.17, "direct_absorption_at_589_nm_per_μm": 0, "efficiency_of_an_ideal_solar_cell_0.5_μm_thick_by_direct_absorption_percent": 0.5}, "ground_state": {"method": "r²SCAN", "program": "dft", "energy_above_hull_meV_per_atom": 0, "magnetic_order": "none"}, "notes_on_the_results": {"notes": ["Every transition is moved up by 0.96 eV, which makes the least direct gap 3.68 eV, as in HSE06. The band gap in HSE06 is 3.43 eV, and without phonons nothing is absorbed between the two.", "The transition across r²SCAN's least direct gap, at Γ, is weak: its Kane energy 2|p|²/m is 1.00 eV, as a mean over polarisations (0.00 along a, 0.00 along b and 3.0 along c). The first transition at that point whose mean Kane energy is 1 eV or more lies 0.12 eV higher.", "Some polarisation reaches 1 per μm at 3.68 eV, and at 3.94 eV all of them do, a spread of 0.26 eV. By axis, it is first reached at 3.94 eV along a, 3.78 eV along b and 3.68 eV along c.", "Up to 11 eV, the mean ε₂, smoothed by 0.1 eV, has peaks of 2.4 at 4.9 eV, 2.3 at 5.4 eV, 2.7 at 7.2 eV and 4.2 at 8.4 eV."]}, "run_times": {"this_property": ["HSE06 single point with band energies (33 atoms, 32 k-points, bands at 3 k-points): 39 s on 16 vCPUs (AMD EPYC).", "r²SCAN single point with independent-particle optics, 2 runs (33 atoms, 48 k-points): 36 s (1 k-point for the optics, 48 empty bands) and 9.4 min (86 empty bands, k·p interpolation between the k-points) on 4 vCPUs (AMD EPYC).", "Together these used 50 vCPU-minutes."]}}